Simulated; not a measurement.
{"formula": "Ba3Ge2B6O16", "space_group": "P-1", "property": "surface energy and band edges", "of": {"face": "(0 1 0)", "termination": "Ba, with O at 0.41 Å beneath it as cut"}, "method": {"name": "r²SCAN on a slab, with HSE06 for the band edges that are marked so", "program": "dft", "known_error": "In our tests on ten faces, ionisation energies were on average 0.4 eV off in HSE06 and 0.8 in r²SCAN, and up to 1.1 and 1.7 too low (MgO), and seven faces' affinities 0.3 and 0.4 eV off on average, and up to 0.9 and 1.2; the surface energy is untested."}, "notes": ["The band edges are the crystal's own, and leave out the face's states in the gap.", "The cut breaks 23.2 Ba–O (2.70 to 3.32 Å) bonds per nm², for the two new faces together.", "The slab is bare and stoichiometric. A learned potential (PET-OMat) chose its cut and starting positions, from which r²SCAN relaxed it, with its middle held. A reconstruction may have been missed.", "The remaining notes are on the crystal's structure and ground state.", "The gap in r²SCAN is typically 20 to 30% too narrow, by our tests."], "structure": {"cell": {"a": 5.107, "b": 7.649, "c": 8.636, "alpha": 77.4, "beta": 77.34, "gamma": 88.23}, "sites": [["Ba", "1a", 0, 0, 0], ["Ba", "2i", 0.1185, 0.5788, 0.7406], ["Ge", "2i", 0.2708, 0.1696, 0.558], ["B", "2i", 0.3093, 0.7559, 0.2948], ["B", "2i", 0.4604, 0.3044, 0.9729], ["B", "2i", 0.4702, 0.0918, 0.2464], ["O", "2i", 0.0178, 0.7178, 0.3717], ["O", "2i", 0.1944, 0.3221, 0.9956], ["O", "2i", 0.2673, 0.1765, 0.3556], ["O", "2i", 0.2899, 0.9555, 0.6783], ["O", "2i", 0.3668, 0.9392, 0.2034], ["O", "2i", 0.3707, 0.6333, 0.1805], ["O", "2i", 0.4129, 0.7749, 0.9027], ["O", "2i", 0.4604, 0.7031, 0.4261]], "relaxed_in": "r²SCAN", "starting_structure": "a measured one from the Crystallography Open Database", "slab": {"atoms": 81, "thickness_A": 22.4, "surface_cell": {"a": 5.11, "b": 8.64, "gamma": 102.7}}}, "values": {"surface_energy_J_per_m2": 0.74, "ionisation_energy_eV": 5.21, "electron_affinity_eV": 0.13, "ionisation_energy_hse06_eV": 6.05, "electron_affinity_hse06_eV": -0.25, "filled_surface_states_above_valence_top_eV": 0.39, "tensile_surface_stress_averaged_over_directions_N_per_m": -0.8, "outer_atoms_move_out_from_slab_middle_A": {"Ba": -0.37}}, "ground_state": {"method": "r²SCAN", "program": "dft", "energy_above_hull_meV_per_atom": 0, "magnetic_order": "none"}, "notes_on_the_results": {"notes": ["The slab's lowest empty level lies 0.6 eV below the crystal's conduction band. It isn't counted as a state of the face, since it is bound by under 0.7 eV, if at all, and so probably spreads into the vacuum."]}, "run_times": {"this_property": ["The learned potential PET-OMat, first guess at the structure, which DFT may not use (27 atoms): 16 s on 4 vCPUs (AMD EPYC).", "The learned potential PET-OMat, screening and relaxations of candidate slabs, 4 runs: from 2.3 min (at most 128 atoms, 1 face) to 16 min (at most 128 atoms, 15 faces) on 16 vCPUs, summing to 28 min.", "r²SCAN relaxation in a fixed cell, 7 runs (cell with vacuum): from 26 s (54 atoms, 8 k-points, 7 steps) to 2.3 min (162 atoms, 4 k-points, 7 steps) on 16 vCPUs, summing to 7.6 min.", "r²SCAN relaxation in a fixed cell (108 atoms, 4 k-points, cell with vacuum, 8 steps): 6 s on one H100 GPU.", "r²SCAN single point, 5 runs: from 21 s (27 atoms, 32 k-points) to 2.9 min (108 atoms, 4 k-points, cell with vacuum) on 4 vCPUs, summing to 4.9 min.", "r²SCAN single point, 11 runs: from 7 s (27 atoms, 36 k-points) to 67 s (162 atoms, 4 k-points, cell with vacuum) on 16 vCPUs, summing to 5.3 min.", "r²SCAN single point with band energies, 4 runs (cell with vacuum): from 61 s (81 atoms, 8 k-points, bands at 22 k-points) to 3.8 min (162 atoms, 4 k-points, bands at 14 k-points) on 16 vCPUs (AMD EPYC), summing to 7.5 min.", "r²SCAN single point with band energies, 2 runs (27 atoms, bands at 1 k-point): 13 s (16 k-points) and 15 s (24 k-points) on 4 vCPUs (AMD EPYC).", "HSE06 single point with band energies (27 atoms, 16 k-points, bands at 1 k-point): 25 s on 16 vCPUs (AMD EPYC).", "HSE06 single point, 3 runs (54 atoms, 6 k-points, cell with vacuum): 13 to 33 min each on 16 vCPUs, summing to 62 min.", "HSE06 single point (108 atoms, 4 k-points, cell with vacuum): 2.0 h on 32 vCPUs (AMD EPYC).", "Together these used 93 vCPU-hours and 6 s of an H100.", "These runs were for 4 cuts of its faces together."]}}